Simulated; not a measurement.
{"formula": "SrCr2O4", "space_group": "P2_1/m", "property": "band gap", "method": {"name": "HSE06, without phonons or spin–orbit coupling", "program": "dft", "known_error": "In our tests on 44 magnetic insulators of 3d metals, HSE06 missed the measured gap, mostly an edge of absorption, by 0.7 eV on average, and was usually too wide."}, "notes": ["Excitations within a partly filled d shell can absorb light far below this gap.", "Coordinates of k are in the reciprocal axes of the conventional cell.", "The remaining notes are on the crystal's structure and ground state.", "r²SCAN+U can choose the wrong magnetic order, or give one to a crystal that really has none."], "values": {"band_gap_eV": 4.02, "gap_type": "indirect", "valence_top_at": "zone-boundary point k = (0.5, 0.5, −0.5)", "conduction_bottom_at": "Γ", "least_direct_gap_eV": 4.14, "least_direct_gap_at": "Γ", "sizes_of_the_largest_moments_within_atomic_spheres_μB": {"Cr": 2.46}}, "structure": {"cell": {"a": 5.809, "b": 3.977, "c": 7.446, "beta": 101.38}, "sites": [["Sr", "2e", 0.2305, 0.25, 0.4267], ["Cr", "2e", 0.348, 0.25, 0.8765], ["Cr", "2e", 0.8457, 0.25, 0.8898], ["O", "2e", 0.0414, 0.25, 0.6984], ["O", "2e", 0.1478, 0.25, 0.0731], ["O", "2e", 0.5585, 0.25, 0.6967], ["O", "2e", 0.6421, 0.25, 0.074]], "relaxed_in": "r²SCAN+U (U = 1 eV on Cr)", "starting_structure": "a calculated one from the Open Quantum Materials Database"}, "ground_state": {"method": "r²SCAN+U", "program": "dft", "energy_above_hull_meV_per_atom": 12, "band_gap_eV": 2.49, "magnetic_order": "antiferromagnetic"}, "notes_on_the_results": {"notes": ["The remaining notes are on the crystal's structure and ground state.", "The crystal lies 12 meV per atom above another structure of this formula, a measured one (COD 2002205) in space group Pmmn."]}, "run_times": {"this_property": ["HSE06 single point with band energies (14 atoms, 50 k-points, bands at 8 k-points, spin-polarised): 54 s on 16 vCPUs (AMD EPYC)."]}}